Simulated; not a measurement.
{"formula": "InGaS2", "space_group": "I4/mcm", "property": "phonon spectrum", "method": {"name": "harmonic phonons by finite displacements in r²SCAN", "program": "The DFT code for the forces and phonopy 4.13 for the interpolation, with our own scripts for the force constants and sums", "known_error": "In our tests on crystals that r²SCAN makes metals without moments, the entropy at 298 K was typically 2% from the measured one and at worst 13% too low (13 crystals), the highest optical frequency at Γ, without any longitudinal shift, typically 4% and at worst 14% (14), and the zone's boundary wasn't tested."}, "notes": ["The force constants are from frozen waves at 4 distinct wavevectors, on a superlattice that is at least 11 Å across. The softest waves were calculated again with more k-points.", "The electrons are smeared by 0.15 eV, which weakens any anomaly that comes from the Fermi surface.", "The sums over the modes are given whether or not the crystal survives to each temperature, and leave out anharmonicity, thermal expansion and the electrons' part.", "The k-points can move a metal's low modes far: in our tests a denser mesh raised one by half in one metal, and made a large imaginary one real in another.", "An instability that the Fermi surface causes between the calculated wavevectors could be missed, as could a weak one to a uniform strain.", "The Debye temperature is that of a Debye spectrum with the same mean frequency, and can lie far from the usual one, which rests on the sound waves.", "The dispersion's lines are in the reciprocal axes of the conventional cell, and run from Γ up to the wave that doubles the primitive cell. A point with * is interpolated, which is least sure for the lowest branches, and can make a real mode imaginary.", "Wavevectors q are in the reciprocal axes of the conventional cell. After ≡ comes the shortest equivalent one."], "caution": "Some of these results are doubtful; see the notes after them.", "structure": {"cell": {"a": 7.892, "c": 5.907}, "sites": [["In", "4c", 0, 0, 0], ["Ga", "4b", 0, 0.5, 0.25], ["S", "8h", 0.156, 0.656, 0]], "relaxed_in": "r²SCAN", "starting_structure": "a calculated one from the Alexandria database"}, "values": {"has_imaginary_modes": null, "highest_frequency_cm-1": 397, "optical_frequencies_at_gamma_cm-1": [49, 53, 53, 81, 81, 105, 105, 140, 176, 176, 180, 197, 220, 296, 298, 305, 305, 338, 338, 353, 397], "frequencies_at_zone_boundary_cm-1": {"q = (1/2, 1/2, 0)": [11, 37, 45, 62, 71, 72, 79, 96, 102, 106, 116, 154, 182, 200, 209, 224, 297, 298, 305, 308, 342, 350, 372, 389], "q = (0, 0, 1) ≡ (1, 0, 0)": [18, 18, 37, 49, 49, 74, 86, 86, 100, 100, 158, 180, 181, 181, 202, 225, 298, 298, 306, 309, 350, 353, 353, 387], "q = (1/2, 0, 1/2)": [52, 52, 61, 61, 78, 78, 90, 90, 126, 126, 153, 153, 157, 157, 188, 188, 304, 304, 322, 322, 348, 348, 368, 368]}, "dispersion_cm-1": {"(ζ, 0, 0)": {"ζ = 0": [0, 0, 0, 49, 53, 53, 81, 81, 105, 105, 140, 176, 176, 180, 197, 220, 296, 298, 305, 305, 338, 338, 353, 397], "ζ = 1/4*": [18, 24, 41, 51, 52, 59, 78, 82, 104, 105, 134, 176, 181, 182, 194, 221, 296, 298, 305, 306, 340, 343, 355, 396], "ζ = 1/2*": [31, 37, 41, 57, 61, 68, 81, 82, 102, 105, 133, 178, 181, 189, 193, 224, 297, 298, 305, 308, 345, 350, 358, 392], "ζ = 3/4*": [28, 29, 36, 51, 59, 70, 85, 85, 101, 103, 146, 179, 180, 187, 199, 225, 298, 298, 306, 308, 349, 353, 355, 388], "ζ = 1": [18, 18, 37, 49, 49, 74, 86, 86, 100, 100, 158, 180, 181, 181, 202, 225, 298, 298, 306, 309, 350, 353, 353, 387]}, "(ζ, ζ, 0)": {"ζ = 0": [0, 0, 0, 49, 53, 53, 81, 81, 105, 105, 140, 176, 176, 180, 197, 220, 296, 298, 305, 305, 338, 338, 353, 397], "ζ = 1/8*": [13, 16, 31, 50, 52, 57, 78, 84, 104, 105, 136, 175, 180, 180, 196, 221, 296, 298, 305, 306, 339, 341, 355, 397], "ζ = 1/4*": [25, 27, 47, 55, 57, 63, 72, 90, 104, 105, 128, 168, 181, 192, 197, 223, 297, 298, 305, 307, 340, 346, 360, 394], "ζ = 3/8*": [23, 33, 44, 60, 69, 71, 73, 95, 103, 106, 120, 159, 181, 199, 204, 224, 297, 298, 305, 308, 341, 349, 368, 391], "ζ = 1/2": [11, 37, 45, 62, 71, 72, 79, 96, 102, 106, 116, 154, 182, 200, 209, 224, 297, 298, 305, 308, 342, 350, 372, 389]}, "(0, 0, ζ)": {"ζ = 0": [0, 0, 0, 49, 53, 53, 81, 81, 105, 105, 140, 176, 176, 180, 197, 220, 296, 298, 305, 305, 338, 338, 353, 397], "ζ = 1/4*": [30, 30, 54, 54, 71, 78, 78, 94, 103, 103, 145, 168, 171, 171, 194, 195, 305, 305, 308, 312, 339, 339, 355, 389], "ζ = 1/2*": [40, 40, 61, 61, 77, 77, 90, 90, 124, 125, 150, 157, 170, 172, 172, 183, 302, 302, 320, 322, 342, 342, 369, 369], "ζ = 3/4*": [34, 34, 50, 50, 73, 80, 80, 97, 97, 102, 165, 167, 178, 178, 192, 203, 299, 299, 316, 316, 348, 348, 354, 382], "ζ = 1": [18, 18, 37, 49, 49, 74, 86, 86, 100, 100, 158, 180, 181, 181, 202, 225, 298, 298, 306, 309, 350, 353, 353, 387]}}, "density_of_states": {"bin_width_cm-1": 20, "percent_of_modes": [0, 4, 9, 11, 10, 5, 4, 4, 6, 8, 3, 1, 0, 0, 3, 12, 2, 10, 3, 3]}, "mean_frequency_cm-1": 185, "mean_frequency_by_element_cm-1": {"In": 80, "Ga": 182, "S": 240}, "debye_temperature_of_the_mean_frequency_K": 356, "widest_gap_cm-1": 71, "branch_groups": [{"branches": 16, "range_cm-1": [0, 225], "kinetic_energy_percent": {"In": 37, "S": 37, "Ga": 26}}, {"branches": 4, "range_cm-1": [296, 323], "kinetic_energy_percent": {"S": 79, "Ga": 21}}, {"branches": 4, "range_cm-1": [338, 397], "kinetic_energy_percent": {"S": 73, "Ga": 27}}], "zero_point_energy_meV_per_atom": 34.5, "vibrational_free_energy_meV_per_atom": {"50 K": 33, "100 K": 29, "200 K": 8, "298 K": -23, "600 K": -161, "1000 K": -402}, "vibrational_entropy_J_per_K_mol_atoms": {"50 K": 5.5, "100 K": 13.5, "200 K": 26.0, "298 K": 34.8, "600 K": 51.4, "1000 K": 64.0}, "isochoric_heat_capacity_J_per_K_mol_atoms": {"50 K": 8.4, "100 K": 14.8, "200 K": 20.9, "298 K": 22.9, "600 K": 24.4, "1000 K": 24.7}, "isochoric_specific_heat_at_298_K_J_per_g_K": 0.368, "mean_on_site_force_constant_N_per_m": {"In": 57, "Ga": 190, "S": 128}, "rms_displacement_along_one_axis_at_298_K_Å": null, "rms_displacement_along_one_axis_at_0_K_Å": null, "rms_displacement_by_axis_at_298_K_Å": null}, "ground_state": {"method": "r²SCAN", "program": "dft", "energy_above_hull_meV_per_atom": 19, "magnetic_order": "none"}, "notes_on_the_results": {"notes": ["The zone's boundary is listed only where a wave doubles the cell. The softest mode there has 89% of its kinetic energy on In and 11% on S, and moves the atoms mostly perpendicular to c. In moves furthest.", "A mode at Γ or on the zone's boundary is too soft, beside the calculation's noise, to be sure of its frequency or that it's real, so the displacements are unsettled and may be far off, and the sums at 50 to 200 K are less sure than the rest.", "It's calculated as a metal, without LO–TO splitting, so if the real crystal has a gap, the top of each band of modes may be too low."]}, "run_times": {"this_property": ["r²SCAN single point (8 atoms, 768 k-points): 20 s on 4 vCPUs (AMD EPYC).", "r²SCAN single point, 30 runs: from 21 s (8 atoms, 768 k-points) to 1.7 min (16 atoms, 900 k-points) on 16 vCPUs (AMD EPYC), summing to 27 min.", "phonopy, phonon spectrum and thermal properties from given force constants (8 atoms): 2 s on 4 vCPUs (AMD EPYC).", "phonopy, phonon density of states from given force constants (8 atoms): 2 s on 4 vCPUs (AMD EPYC).", "phonopy, phonon dispersion from given force constants (8 atoms): 2 s on 4 vCPUs (AMD EPYC).", "Together these used 7.3 vCPU-hours."]}}